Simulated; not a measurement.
{"formula": "Ta2O5", "space_group": "C2/c", "property": "point defect", "of": {"defect": "Er on Ta's site"}, "method": {"name": "r²SCAN supercell at one k-point, searched from several starting structures in PBEsol, corrected for its size, and set against HSE06's band edges, with the energies of the states that are stable or nearly so from a larger supercell of 168 atoms, with the 4f electrons of Er held in the core, as many as Er³⁺ has", "program": "VASP 6.6.1, with our DFT code for the band edges and the permittivity, and pydefect 0.10.1 for the correction", "known_error": "This sort of defect wasn't checked systematically, but donors' levels deeper than 0.1 eV were 0.4 eV from measured ones on average, and anion vacancies' 0.6 eV; any level at which the 4f shell of Er gains or loses an electron is missing, and so is any charge that needs one, and localised holes were up to 0.8 eV too deep; formation energies were 0.5 eV off for Schottky and Frenkel pairs, nearly all in halides, and a like calculation of neutral oxygen vacancies was 0.8 eV off; those tests had no larger supercell."}, "notes": ["Charges from 0 to −2 were calculated, in a supercell of 70 atoms whose images lie 9.7 Å apart. There, at one mean-value k-point, away from Γ, VASP relaxed 28 defect structures with PBEsol, and then, with r²SCAN, the best at each charge that the defect held. A relaxation stops, often at its first step in the second functional, once it is predicted to gain under 4 meV more in the first or 8 meV in the second, and that gain is counted. One that runs out of steps may have up to 50 meV left. The size correction (after Kumagai and Oba) uses a static permittivity of 20 to 47 by axis.", "The remaining notes are on the crystal's structure and ground state.", "In a wide-gap oxide of Ti, V, Nb, Ta, Mo or W, the gap in r²SCAN is typically 0 to 15% below the measured edge of absorption, by our tests."], "caution": "Some of these results are doubtful; see the notes after them.", "values": {"host_band_gap_eV": 4.69, "stable_charges": [0, -1, -2], "further_charges_may_be_stable": true, "transition_levels": [{"charges": "0/-1", "above_valence_band_eV": null, "below_conduction_band_eV": null}, {"charges": "-1/-2", "above_valence_band_eV": 1.18, "below_conduction_band_eV": 3.51, "kind": "hole localised at the defect"}], "formation_energy_with_fermi_level_at_valence_band_top_eV": {"0": 4.57, "-1": 5.41, "-2": 6.59}, "formation_energy_with_fermi_level_in_mid_gap_eV": 1.9, "growth_for_these_energies": {"favours_the_defect": "most", "chemical_potentials_from_elements_at_0_K_eV": {"Er": -9.12, "Ta": -8.07}, "in_equilibrium_with": ["O₂ gas at 1000 K and 1 bar", "solid ErTaO₄ from the Materials Project"]}, "unpaired_electrons_outside_4f_shells": {"0": 0, "-1": 1, "-2": 0}, "capture_of_a_carrier": {"charge_before": -1, "captures": "electron", "zero_phonon_line_eV": 3.51, "relaxation_energy_eV": 1.32, "mean_phonon_energy_meV": 52, "huang_rhys_factor": 25.2, "classical_barrier_to_nonradiative_capture_eV": 0.91, "emission_peak_if_radiative_eV": 2.19, "emission_width_at_300_K_eV": 0.71}}, "structure": {"cell": {"a": 12.82, "b": 4.867, "c": 5.534, "beta": 103.83}, "sites": [["Ta", "8f", 0.1403, 0.2463, 0.2653], ["O", "4e", 0, 0.1032, 0.25], ["O", "8f", 0.1103, 0.4452, 0.975], ["O", "8f", 0.2049, 0.0707, 0.6276]], "relaxed_in": "r²SCAN", "starting_structure": "a calculated one from the Open Quantum Materials Database"}, "ground_state": {"method": "r²SCAN", "program": "our DFT code", "energy_above_hull_meV_per_atom": 0, "magnetic_order": "none"}, "notes_on_the_results": {"notes": ["Aligned by the mean electrostatic potential, HSE06's valence-band top lies 0.72 eV below r²SCAN's, and its conduction-band bottom 0.33 eV above r²SCAN's, whose gap is 3.64 eV with the supercell's settings. These values leave out spin–orbit coupling, which narrows the ground state's gap by 0.04 eV. Unless it is said below, a deep level stays put while those edges move, so its depth changes by that edge's shift.", "With r²SCAN, VASP also relaxed the states that are stable or nearly so in a larger supercell, of 168 atoms whose images lie 12.8 Å apart, and corrected them likewise. That changed their energies by +0.03 eV at 0, −0.01 eV at −1 with the hole trapped and +0.02 eV at −2. The results include those changes, while the structures, the relaxation that follows a capture and any other state's energy are the first cell's. Counting from the valence-band top, the first cell alone gave (0/−1) unsettled at 0.88 eV; (−1/−2) at 1.15 eV.", "The level (0/−1) isn't settled, since if the localised hole comes out too deep, it comes out too near the valence band. The crossing (0/−2) doesn't depend on that, and lies 1.01 eV above the valence-band top. At the level (−1/−2) the hole is localised on a single O (one with 1 Er and 1 Ta neighbours). Its energy is taken from the orbital that it empties, in the distorted cell with that orbital filled, since r²SCAN would spread it out, and moves with the valence-band top from r²SCAN to HSE06.", "At a charge of −2, it has 6 O at 2.08 to 2.31 Å, where Ta had 6 O at 1.84 to 2.15 Å. At a charge of 0, it has 6 O at 2.06 to 2.36 Å, where Ta had 6 O at 1.84 to 2.15 Å, and lies 0.3 Å off the site, and one O atom has moved 0.7 Å off its site, and two O have formed a bond of 1.50 Å. At a charge of −1 the defect has the localised hole. 71% of its orbital is on one O, with 8% on another O nearby. The first O's bond to Ta, of 1.82 Å, lengthens by 0.17 Å, and its bond to Er, of 2.08 Å, lengthens by 0.09 Å.", "At a charge of −1 the defect can capture an electron from the conduction-band bottom, which frees 3.51 eV. The atoms then move, by 3.2 amu^½ Å in mass-weighted distance, and give 1.32 eV to phonons, so the emission peaks at 2.19 eV. Of that relaxation, 0.32 eV is the correction for the cell's size, mostly for the ions' polarisation beyond it. The motion and its forces are only those within the cell. By the forces that set off that motion, the phonons' mean energy is 52 meV, and so the Huang–Rhys factor is 25. That makes the band 0.62 eV wide at half its height in the cold, and 0.71 eV at 300 K. The two states' parabolas cross 0.91 eV up, which is the classical barrier to capture without light. Any error in HSE06's gap passes into these energies. Stiff modes rule the phonons' mean energy, so the Huang–Rhys factor is a lower bound. This isn't the light of a transition within Er's own d or f shells, which wasn't calculated. In our tests in GaN, this method's emission peaks were 0.15 to 0.9 eV too low.", "The 4f electrons of Er are held in the core, so any band edge, level or trapping that they would bring is left out. No run was made at a positive charge, since the search stops where PBEsol shows no level of the defect's own for more holes, so such a state isn't ruled out.", "By this method a hole also traps itself in the perfect crystal, by 0.51 eV, so no more than the rest of its depth binds it to the defect.", "These numbers aren't settled, and are only for information. Counted from the valence-band top, the runs put the level (0/−1) at 0.84 eV.", "O₂ is taken as no richer than at 1000 K and 1 bar, and all else is at 0 K. With the Fermi level less than 1.40 eV below the conduction-band bottom its energy is below zero, so it would form until it had pushed the Fermi level back.", "The charge −1 is stable by only 0.17 eV, which is within this method's error, so it may not be stable at all. This Er has no valence electron left to give once the defect's charge is −2, so at 0 the further holes are on the host's atoms. Only the nearest neighbours are listed, so longer bonds may be left out. In such a compound of Ta, HSE06's gap may be too wide as well as too narrow, and the levels' depths err with it. The edges' error also passes into the formation energies of charged states, and of those with a shallow or localised carrier.", "The functionals r²SCAN, HSE06 and DD-RSH-CAM agree that this defect can turn negative (an acceptor level), and that it is stable at a charge of 0, −1 and −2. A level counts here however deep it is, and needn't dope the crystal. Further charges may be stable in each. Of the levels that can be compared, (−1/−2) differs most: r²SCAN, HSE06 and DD-RSH-CAM put it 25%, 24% and 37% of the way up their gaps, and differ by 13% of the gap. Levels that aren't settled in r²SCAN are left out of this comparison, and the functionals may differ more on those. These results aren't independent: each hybrid starts from r²SCAN's structures and spins and tries no other charge, and r²SCAN takes HSE06's band edges.", "Across a series of dopants on Ta's site in this crystal, r²SCAN, HSE06 and DD-RSH-CAM mostly agree on the trend of the levels that all three give as values. Among 12 dopants, 37 pairs of those levels have the same charges and lie at least 5% of the gap apart in some functional, and all three put 31 of these pairs in the same order. That leaves out any level that one of them doesn't settle, on which they may agree less. On whether a dopant can turn positive, negative, both or neither anywhere in the gap, they agree for 11 of the 12 whose stable charges all three give."]}, "run_times": {"this_property": ["Our DFT code, r²SCAN single point (14 atoms, 60 k-points): 4 s on 4 vCPUs (AMD EPYC).", "Our DFT code, HSE06 single point with band energies (14 atoms, 36 k-points, bands at 7 k-points): 61 s on 16 vCPUs (AMD EPYC).", "Our DFT code, r²SCAN single point with band energies (14 atoms, 120 k-points, bands at 4 k-points): 8 s on 4 vCPUs (AMD EPYC).", "Our DFT code, r²SCAN DFPT Γ-point phonons, permittivity and Born charges with their ground state (14 atoms, 60 k-points, further k-points of its own for the field's response): 23 s on 16 vCPUs (AMD EPYC).", "pydefect, finite-size charge corrections, 17 runs: 2 to 6 s each on 4 vCPUs, summing to 49 s.", "Its runs, timed or not, include those on the perfect crystal, and any on an element, but not those behind its hull of competing phases."]}}